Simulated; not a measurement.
{"molecule": "CrBr3", "what": "The cross section and rate for the ionisation of chromium tribromide by electrons, with its polarisability, in the gas", "formula": "Br3Cr", "about": "Each species is calculated as one molecule in vacuum, in its lowest form found. Molecules are chosen to fill series, and some have never been made.", "series": ["The ions of MBr3, in the gas", "The ions of CrX3, in the gas", "The ions of CrBrₙ, in the gas"], "method": {"structure": "The lowest form found of the neutral, a quartet, from starts that the learned potential OrbMol-v2 proposed. It was relaxed in ωB97X-D3(BJ), in PySCF.", "cross_section": "The binary-encounter-Bethe (BEB) model of Kim and Rudd (Phys. Rev. A 50, 3954), a formula with no fitted constant, on the binding and kinetic energies of Hartree–Fock orbitals from PySCF 2.15.1. Those are in def2-TZVP. The level with the largest share (64%) of the orbital that ωB97X-D3(BJ)'s ion lacks is moved to ωB97M-V's vertical ionisation energy, as is any that lies above that, and the others keep Hartree–Fock's energies, which are often too deep. The rates depend strongly on those levels, so they're rougher than the peak. It's the total over all the ions that a collision gives, but leaves out excitation followed by autoionisation. Orbitals of like energies are listed together. Atoms beyond Ne have that basis uncontracted, and SBKJC core potentials, after Huo and Kim (Chem. Phys. Lett. 319, 576). Ionisation from those cores is left out.", "on_G₀W₀'s_levels": "The same sum, on ωB97X-D3(BJ)'s orbitals in that basis, with their binding energies from PySCF's G₀W₀ (density-fitted, by analytic continuation), and with no level moved. Each estimates a band of the photoelectron spectrum, without spin–orbit coupling, though beyond about 20 eV a real band often breaks up into satellites. Levels that DFT puts deeper than 40 eV only keep DFT's energies, and are marked so. A level's make-up is Löwdin's, in the free atoms' orbitals. Each spin has levels of its own, which only roughly stand for the ion's multiplets.", "dipole_and_polarisability": "ωB97M-V without its VV10 term, in PySCF, with all electrons in x2c-TZVPPall and diffuse functions. The polarisability is the electronic part alone, from the dipole in small static fields."}, "checks_against_measurements": ["On 1 measured peak cross section of a transition metal's compound, BEB on Hartree–Fock's levels is off by 0.30 Å² (2.0%), but that is too few to judge. BEB on G₀W₀'s levels is off by 9.7%.", "The rates, and the cross sections away from the peak, aren't checked.", "On 23 measured first photoelectron bands of transition metals' compounds (mostly closed shells), G₀W₀ is off by a mean of 0.25 eV (2.6%) and at most 0.7 eV, which passes the limit of 5% that was set beforehand. Their deeper levels aren't checked.", "On 16 measured polarisabilities (of hydrides, halides, three metallocenes and OsO4), ωB97M-V is off by a mean of 0.31 Å³ (3.6%), which passes the limit of 6% that was set beforehand, as do its trends. It had no case like this one, so this counts as unchecked."], "doubts": ["Some of these results are doubtful; see the notes after them."], "vertical_ionisation_energy_eV": {"ωB97M-V": 10.13, "PBE0-D3(BJ)": 9.8, "r²SCAN-D4": 9.31, "B2GP-PLYP-D3(BJ)": 10.48, "CCSD(T)": 9.9}, "Hartree–Fock_orbitals_[binding_eV,kinetic_eV,electrons]": [[11.3, 18.8, 2], [11.6, 25.6, 2, "moved to the ionisation energy"], [12.0, 18.7, 2], [12.4, 17.8, 4], [12.4, 19.4, 2], [13.3, 25.5, 2], [13.4, 37.4, 2], [13.8, 24.7, 1], [14.3, 19.5, 1], [19.0, 146.1, 1], [20.0, 151.6, 2], [28.2, 14.8, 5], [28.6, 13.4, 1], [60.1, 84.0, 1], [62.1, 83.7, 2], [69.9, 85.4, 2], [71.4, 85.3, 1], [97.5, 45.9, 1], [104.9, 46.4, 1]], "BEB_cross_section_Å²": {"12 eV": 0.367, "15 eV": 2.6, "20 eV": 6.37, "30 eV": 10.8, "50 eV": 13.9, "70 eV": 14.3, "100 eV": 13.5, "200 eV": 10.4, "500 eV": 6.01, "1000 eV": 3.62}, "its_peak": {"eV": 65, "Å²": 14.3}, "BEB_rate_coefficient_for_Maxwellian_electrons_m³_per_s": {"kT = 2 eV": {"value": 3.5e-16, "with_the_methods'_highest_and_lowest_ionisation_energies": [3.3e-16, 4.4e-16]}, "kT = 3 eV": {"value": 3.2e-15, "with_the_methods'_highest_and_lowest_ionisation_energies": [3.1e-15, 3.6e-15]}, "kT = 5 eV": {"value": 2.2e-14, "with_the_methods'_highest_and_lowest_ionisation_energies": [2.1e-14, 2.3e-14]}, "kT = 10 eV": {"value": 1.1e-13, "with_the_methods'_highest_and_lowest_ionisation_energies": [1.1e-13, 1.1e-13]}}, "on_G₀W₀'s_levels": {"G₀W₀_levels_[binding_eV,kinetic_eV,electrons,make-up]": [[10.2, 55.2, 2, "84% Br 4p"], [10.7, 19.1, 2, "100% Br 4p"], [11.1, 56.2, 1, "69% Br 4p, 25% Cr 3d"], [11.3, 20.7, 2, "92% Br 4p"], [11.6, 18.5, 3, "97% Br 4p"], [11.6, 56.1, 1, "62% Br 4p, 30% Cr 3d"], [11.8, 19.2, 2, "93% Br 4p"], [12.3, 32.8, 2, "82% Br 4p"], [12.4, 59.8, 2, "58% Br 4p, 39% Cr 3d"], [12.9, 107.8, 2, "76% Cr 3d, 21% Br 4p"], [13.2, 20.6, 1, "86% Br 4p"], [13.3, 67.6, 1, "52% Br 4p, 39% Cr 3d"], [24.2, 15.0, 5, "94% Br 4s"], [24.4, 13.7, 1, "85% Br 4s"], [52.5, 83.1, 1, "100% Cr 3p", "DFT's"], [54.3, 82.9, 2, "99% Cr 3p", "DFT's"], [57.8, 84.2, 3, "99% Cr 3p", "DFT's"], [84.0, 45.4, 1, "99% Cr 3s", "DFT's"], [87.7, 45.9, 1, "99% Cr 3s", "DFT's"]], "BEB_cross_section_Å²": {"12 eV": 0.577, "15 eV": 3.28, "20 eV": 7.18, "30 eV": 11.9, "50 eV": 15.2, "70 eV": 15.7, "100 eV": 15.0, "200 eV": 11.7, "500 eV": 6.78, "1000 eV": 4.1}, "its_peak": {"eV": 67, "Å²": 15.7}, "BEB_rate_coefficient_for_Maxwellian_electrons_m³_per_s": {"kT = 2 eV": 4.5e-16, "kT = 3 eV": 3.9e-15, "kT = 5 eV": 2.5e-14, "kT = 10 eV": 1.2e-13}, "agreement": "Its first level, at 10.23 eV, is within 1% of ωB97M-V's vertical ionisation energy without its spin–orbit shift. Its peak is 10% above that on Hartree–Fock's levels, and its rate at kT = 3 eV is 21% above theirs."}, "in_ωB97M-V": {"dipole_moment_D": 0.85, "mean_polarisability_Å³": 15.6}, "atoms_in_ωB97X-D3(BJ)_Å": "Cr 0.000 0.000 0.000; Br -0.336 1.339 -1.792; Br -1.487 0.086 1.703; Br 2.107 -0.690 0.451", "notes_on_the_results": {"doubts": ["In ωB97M-V, CrBr3⁺ at the neutral's structure is a mixture of spins (⟨S²⟩ is 2.50, against 2.00 for a pure triplet), and no energy is corrected for that."]}, "run_times": ["ωB97X-D3(BJ) relaxations of a neutral species, with its vibrations, and its single points in four functionals and with spin–orbit coupling, and its ions at that structure, its Hartree–Fock orbitals and its dipole in small fields, in PySCF (4 atoms): 1,937 s on 4 vCPUs (AMD EPYC).", "ωB97X-D3(BJ) single points of a neutral and its cation, with the neutral's Hartree–Fock orbitals and G0W0 levels, in PySCF (4 atoms): 225 s on 4 vCPUs (AMD EPYC)."]}